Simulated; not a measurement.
{"formula": "LaGaOS2", "space_group": "Pbcm", "property": "dielectric response", "method": {"name": "r²SCAN perturbation theory, at 0 K", "program": "dft", "known_error": "In our tests against measurements, in r²SCAN, electronic permittivities of main-group and closed-shell compounds were typically 4% too high (65 crystals), and static ones from 20 to 40 were 16% off (20, mostly measured at room temperature)."}, "notes": ["The indices and the reflectance, at normal incidence, hold well below the gap and above the vibrations, and the polarisability is by Clausius and Mossotti's relation. A single permittivity is a mean over directions, and the single index and the reflectance follow from the mean electronic permittivity. The principal indices are listed lowest first, and the birefringence is their spread.", "Tensors have x along a and y in the plane of a and b, and a Born tensor is that of the atom at its site's listed position, with a row for each direction of the field. An element's sites are numbered in the structure's order.", "The listed frequencies are harmonic, at Γ and transverse, with each degenerate set given once. Stability away from Γ wasn't calculated.", "The remaining notes are on the crystal's structure and ground state.", "A real form can lie above another if it is made at high pressure or temperature. DFT can also misrank two forms, as r²SCAN puts rutile above anatase, and hcp Co above bcc.", "The gap in r²SCAN is typically 20 to 30% too narrow, by our tests."], "caution": "Some of these results are doubtful; see the notes after them.", "values": {"static_permittivity": 22.4, "electronic_permittivity": 6.25, "ionic_permittivity": 16.2, "refractive_index": 2.5, "principal_refractive_indices": [2.443, 2.463, 2.593], "birefringence": 0.15, "reflectance_below_the_gap": 0.184, "electronic_polarisability_Å3_per_formula_unit": 14.1, "static_permittivity_tensor": [[17.7, 0, 0], [0, 16.4, 0], [0, 0, 33.1]], "electronic_permittivity_tensor": [[6.72, 0, 0], [0, 5.97, 0], [0, 0, 6.06]], "born_charges_e": [{"site": "La", "mean": 4.45, "tensor": [[4.48, -0.02, 0], [0.23, 4.51, 0], [0, 0, 4.36]]}, {"site": "Ga", "mean": 2.93, "tensor": [[3.22, 0.22, 0], [-0.19, 2.99, 0], [0, 0, 2.56]]}, {"site": "O", "mean": -2.79, "tensor": [[-2.53, 0, 0], [0, -3.04, -0.27], [0, -0.29, -2.8]]}, {"site": "S1", "mean": -2.21, "tensor": [[-2.18, -0.46, 0], [-0.41, -2.42, 0], [0, 0, -2.01]]}, {"site": "S2", "mean": -2.38, "tensor": [[-2.99, 0.24, 0], [0.27, -2.04, 0], [0, 0, -2.11]]}], "infrared_active_frequencies_cm-1": [75, 86, 119, 128, 132, 145, 148, 180, 181, 187, 213, 215, 250, 277, 334, 385, 386, 400, 406, 433, 568, 688], "permittivity_that_each_adds": [0.1, 7.98, 0.03, 0.68, 0.73, 0.25, 0.86, 0.25, 1.14, 1.29, 0.21, 0.22, 0.0, 0.52, 0.77, 0.12, 0.04, 0.3, 0.08, 0.29, 0.21, 0.06], "other_optical_frequencies_cm-1": [61, 75, 78, 82, 99, 103, 107, 109, 113, 137, 149, 153, 162, 190, 201, 205, 206, 217, 217, 222, 234, 246, 248, 248, 281, 347, 353, 393, 393, 395, 401, 431, 434, 569, 697], "highest_polar_longitudinal_frequency_cm-1": 703}, "structure": {"cell": {"a": 5.791, "b": 11.51, "c": 5.574}, "sites": [["La", "4d", 0.1501, 0.1075, 0.25], ["Ga", "4d", 0.4815, 0.8351, 0.25], ["O", "4c", 0.3758, 0.25, 0], ["S", "4d", 0.0999, 0.8452, 0.25], ["S", "4d", 0.3427, 0.5096, 0.25]], "relaxed_in": "r²SCAN", "starting_structure": "a calculated one from the Materials Project"}, "ground_state": {"method": "r²SCAN", "program": "dft", "energy_above_hull_meV_per_atom": 13, "magnetic_order": "none"}, "notes_on_the_results": {"notes": ["The k-mesh may be coarse for the vibrations. It wasn't refined further, since a small error in their forces would change the static permittivity by under 4%.", "Of the 16.2 that the ions add to the mean permittivity, 7.98 comes from the vibration at 86 cm⁻¹ (kinetic energy 67% S and 32% La). The lowest vibration that adds 0.1 or more is at 75 cm⁻¹ (76% La, 13% Ga and 11% S), and adds 0.10. The polar vibrations' mean frequency, weighted by what each adds and taken over inverse squares, is 110 cm⁻¹.", "The lowest optical vibration's kinetic energy is 53% La and 35% Ga, and the highest one's 93% O.", "The structure's symmetry forbids piezoelectricity.", "The remaining notes are on the crystal's structure and ground state.", "The crystal lies 13 meV per atom above another structure of this formula, one built by analogy with a form of LaGaOSe₂, in space group Pca2_1."]}, "run_times": {"this_property": ["r²SCAN DFPT Γ-point phonons, permittivity and Born charges with their ground state (20 atoms, 48 k-points, further k-points of its own for the field's response): 75 s on 16 vCPUs (AMD EPYC)."]}}